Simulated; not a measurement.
{"formula": "NpPt", "space_group": "Cmcm", "property": "surface energy and work function", "of": {"face": "(0 0 1)", "termination": "NpPt, with NpPt at 2.21 Å beneath it as cut"}, "method": {"name": "r²SCAN on a slab", "program": "dft", "known_error": "In our r²SCAN tests on four faces of Fe and Ni, work functions were 0.25 to 1.0 eV too low, and Fe's mean surface energy matched measurement; other magnets' are untested."}, "notes": ["The slab was started in the crystal's magnetic order, and no other was tried at the face.", "Its f electrons can settle in other orbitals than the crystal's, which isn't checked directly. In our tests that moved a metal's surface energy by about 0.1 J/m², and made an oxide's far too high.", "The surface stress is rough: in our test on one face of a metal, it went from 0.8 to 1.9 N/m with the mesh and the thickness.", "The moments are sizes, for each element's outermost atoms, however deep those lie. Each is within a sphere whose radius is about 0.4 of its atom's shortest bond, so a change in that bond at the face changes the value by that alone.", "The cut breaks 19.0 Np–Pt (2.98 to 2.99 Å) and 4.8 Pt–Pt (2.97 Å) bonds per nm², for the two new faces together.", "The slab is bare and stoichiometric. A learned potential (PET-OMat) chose its cut and starting positions, from which r²SCAN relaxed it. A reconstruction may have been missed, and no other thickness was tried.", "The values leave out spin–orbit coupling.", "The remaining notes are on the crystal's structure and ground state.", "A partly filled 5f shell has several states in r²SCAN, and a calculation can end in one that is up to 0.1 eV per atom above the lowest, with another gap and another ranking of the magnetic orders. In our tests, r²SCAN's volumes for metals with moments on uranium, plutonium or americium ran from 6% too small to 15% too large.", "The ground state's moments on neptunium are the spins alone, without the orbital moments that spin–orbit coupling brings. The real moments on neptunium, and their order, may be quite different, and in many such metals they vanish.", "DFT can miss strong correlation in the 5f bands of neptunium, so the real states at the Fermi level may be quite different.", "r²SCAN can give a metal moments that are too large, or that the real one lacks, and can choose the wrong order."], "caution": "The crystal's structure or ground state is in some doubt; see the notes after the results.", "structure": {"cell": {"a": 3.874, "b": 10.844, "c": 4.434}, "sites": [["Np", "4c", 0, 0.136, 0.25], ["Pt", "4c", 0, 0.4066, 0.25]], "relaxed_in": "r²SCAN", "starting_structure": "a calculated one from the Materials Project", "slab": {"atoms": 24, "thickness_A": 13.3, "surface_cell": {"a": 5.75, "b": 7.75, "gamma": 109.4}}}, "values": {"surface_energy_J_per_m2": 1.31, "work_function_eV": 3.26, "tensile_surface_stress_averaged_over_directions_N_per_m": 0.8, "outer_atoms_move_out_from_slab_middle_A": {"Np": -0.04, "Pt": -0.2}, "moment_within_spheres_of_topmost_atoms_μB": {"Np": 3.73}, "their_moment_within_spheres_in_the_crystal_μB": {"Np": 3.62}}, "ground_state": {"method": "r²SCAN", "program": "dft", "energy_above_hull_meV_per_atom": 0, "magnetic_order": "antiferromagnetic"}, "notes_on_the_results": {"notes": ["Another cut of this face gives 1.29 J/m².", "The remaining notes are on the crystal's structure and ground state.", "In its magnetic order, a distortion strains the crystal by up to 0.2% and shifts atoms by up to 0.03 Å, which is averaged out in the structure that is given.", "Spin–orbit coupling takes the ground state's density of states at the Fermi level from 0.71 to 0.87 per eV per atom. So large a change may come from a sharp peak, and is then unreliable."]}, "run_times": {"this_property": ["The learned potential PET-OMat, first guess at the structure, which DFT may not use (8 atoms): 10 s on 4 vCPUs (Intel Xeon).", "The learned potential PET-OMat, screening and relaxations of candidate slabs, 3 runs (at most 96 atoms): from 31 s (1 face) to 95 s (13 faces) on 16 vCPUs, summing to 2.6 min.", "r²SCAN relaxation in a fixed cell, with its SCF unconverged, 5 runs (spin-polarised, cell with vacuum): from 3.4 min (24 atoms, 25 k-points) to 11 min (24 atoms, 35 k-points) on 16 vCPUs, summing to 33 min.", "r²SCAN relaxation in a fixed cell, 5 runs (spin-polarised, cell with vacuum): from 28 min (16 atoms, 49 k-points, 5 steps) to 2.0 h (24 atoms, 35 k-points, 6 steps) on 32 vCPUs (Intel Xeon), summing to 6.0 h.", "r²SCAN single point, with its SCF unconverged, 7 runs (spin-polarised): from 6.8 min (8 atoms, 1,200 k-points) to 30 min (24 atoms, 64 k-points, cell with vacuum) on 16 vCPUs, summing to 2.2 h.", "r²SCAN single point, 8 runs (spin-polarised): from 15 min (8 atoms, 1,050 k-points) to 2.7 h (24 atoms, 64 k-points, cell with vacuum) on 32 vCPUs (Intel Xeon), summing to 7.7 h.", "Together these used 483 vCPU-hours.", "These runs were for 5 cuts of its faces together."]}}